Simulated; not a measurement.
{"formula": "MnPdAu2", "space_group": "P4/mmm", "property": "magnetocrystalline anisotropy and orbital moments", "method": {"name": "r²SCAN with spin–orbit coupling, in the projected form, by second variation, summed by tetrahedra", "program": "dft", "known_error": "On 20 ferromagnetic metals in our tests, given their measured structures and orders, it had the measured easy direction for 16 and the anisotropy constant within a factor of two for 10, but another order can reverse its sign. r²SCAN has no unique form for spins that can tilt. On 60 random magnets with small cells, in the DFT code but with smearing, older PAW data and coarser k-meshes, the spin–orbit part in its multicollinear form, which we trust less, differed from the projected form's by a median of 21%, and had the other sign for 6. In the projected form, second variation came within 10% of self-consistent runs for 56 of the 58 of those that had both."}, "notes": ["In the calculated order, spins are opposed in all of the Mn–Mn pairs at 3.99 Å and in none at 4.03 Å. The real crystal's pattern can be another.", "With so heavy an element, second variation can be a third off a self-consistent result.", "The anisotropy is for 0 K, and includes the dipolar energy. We haven't tested the orbital moments against measurements.", "The remaining notes are on the crystal's structure and ground state.", "r²SCAN can give a metal moments that are too large, or that the real one lacks, and can choose the wrong order."], "values": {"anisotropy_constant_MJ_per_m3": 0.87, "anisotropy_energy_meV_per_magnetic_atom": 0.35, "easy_axis": "c", "direction_is_clear_of_the_k_point_error": true, "orbital_moments_μB": {"spins along c": {"Mn": 0.008, "Pd": 0.007}, "spins along a": {"Mn": 0.005, "Pd": 0.008}}}, "structure": {"cell": {"a": 4.029, "c": 3.987}, "sites": [["Mn", "1a", 0, 0, 0], ["Pd", "1c", 0.5, 0.5, 0], ["Au", "2e", 0, 0.5, 0.5]], "relaxed_in": "r²SCAN", "starting_structure": "a calculated one from the Open Quantum Materials Database"}, "ground_state": {"method": "r²SCAN", "program": "dft", "energy_above_hull_meV_per_atom": 0, "magnetic_order": "antiferromagnetic"}, "notes_on_the_results": {"notes": ["Spin–orbit coupling is added to the collinear state by second variation. In r²SCAN the spin moments within atomic spheres are Mn ±4.36, Pd ±0.11 μB.", "The easy axis is c. Spins at right angles to it, along a, cost 0.350 meV per magnetic atom more, so K = 0.87 MJ/m³, to within about 0.05 from the k-points and how they are summed.", "In meV per magnetic atom, the energy along a less that along c is made of +0.47 from spin–orbit coupling in second variation with smearing, +0.01 from removing the smearing and −0.12 from the dipolar fields between the atoms (without a sample's shape). Half the change in each element's spin–orbit energy is Mn +0.04, Pd +0.16, Au +0.24. That splits what two elements cause together equally between them, and would add up to the first part if second order were exact.", "Orbital moments are means over a site's atoms, projected on orthogonalised (Löwdin) atomic orbitals, in second variation, and positive where parallel to the atom's spin.", "The dipolar part is summed over the spin density of the run without spin–orbit coupling. It leaves out each atom's field on itself, taking an atom to be all the points that lie nearest to it.", "In its projected form, r²SCAN sees the spin density only along the direction that is being tested, so a tilt of the spins away from that direction has no exchange field.", "The finest k-mesh has 10,935 points. The directions' energies are summed on it by tetrahedra, which have no smearing but converge more slowly with the k-mesh. The density, the spin and orbital moments and the elements' shares have a Gaussian smearing of 0.1 eV. The PAW data and the cutoff, of 528 eV, are the defaults of the DFT code."]}, "run_times": {"this_property": ["r²SCAN single point (8 atoms, 405 k-points, spin-polarised): 21 s on 4 vCPUs (Intel Xeon).", "NumPy and SciPy, dipolar sum over the spin density: 4 s on 4 vCPUs (Intel Xeon).", "r²SCAN single point with force-theorem magnetic anisotropy, continued from the converged state, 2 runs (8 atoms, 405 k-points, spin-polarised): 3.1 min (3,240-point k-mesh for the non-self-consistent bands) and 6.1 min (10,935-point k-mesh for the non-self-consistent bands) on 4 vCPUs (Intel Xeon).", "Together these used 38 vCPU-minutes."]}}